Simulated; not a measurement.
{"material": "amorphous SiO₂/largely crystalline HfO₂ with an oxide layer of Sr", "family": "dipole layers between amorphous silica and largely crystalline hafnia", "design": {"dopant": "Sr", "codopant": null, "share": 50}, "added_cations_1e14_per_cm2": {"Sr": 7.26}, "method": "Learned potentials made this structure. NEP89 quenched the two films, and PET-MAD relaxed them, and then, with every mass set to 25 u, melted the middle of the stack at 5000 K, held it at 3200 K for 4.5 ps, cooled it to 1400 K in 9 ps and then to 100 K, and relaxed it. r²SCAN at 500 eV (PAW, Γ point, dipole correction) then relaxed it for up to 12 steps, towards 0.12 eV/Å. Atoms tagged 0 stayed where the potentials put them, and those tagged 2 moved as one body. The undoped stacks' and crystalline oxides' values were calculated beforehand in the DFT code, with the same PAW files. A threshold shift is the vacuum step of a blank, which is the same stack with a layer of HfO₂, less this stack's.", "check_against_measurements": "This method missed its check: for six elements, differences between mean shifts were 0.32 V off, where 0.25 was allowed and predicting no change gives 0.44. That supports a large change's direction, and not its size. The other quantities are unchecked. Measured with Sr alone, in other stacks: the most negative of five caps of unknown dose (Kirsch et al., Applied Physics Letters, 2008), whose shifts were 0.25 to 0.6 V in size (Sivasubramani et al., VLSI Symposium 2007).", "limits": "There is no silicon channel, gate metal or fixed charge, and the layer was put at the interface by hand. The potentials have no explicit long-range electrostatics. PET-MAD's energies favour large dipoles more than r²SCAN's do, so it probably exaggerates differences between layers. The slab's free faces can set its gap. The melt's height is fixed by an assumed volume for each oxide, which the added thickness mostly repeats.", "note": "This is one small glass. Its step scatters from glass to glass by 0.6 to 1.2 V, depending on the layer, so only the mean of many is a prediction. A state's shares are as the DFT code divides it among the atoms, and another division would give other shares.", "zero_of_the_shifts": "The blank only adds HfO₂ to HfO₂, which should shift nothing, yet its vacuum step lies 0.26 ± 0.05 V from that of the stack with no layer, for an unknown cause. So the zero of these shifts is unsure by about that much, and those from the blank were mostly more negative than the measured ones.", "threshold_shift_of_all_cells_V": {"mean": -1.185, "standard_error": 0.085, "cells": 127, "mean_from_the_stack_with_no_layer": -0.909}, "r2SCAN": {"vacuum_step_hafnia_less_silica_eV": -0.288, "slab_gap_eV": 3.777, "highest_filled_state_shares": {"O": 0.9, "Si": 0.0, "Hf": 0.0, "Sr": 0.09}, "lowest_empty_state_shares": {"O": 0.68, "Si": 0.24, "Hf": 0.01, "Sr": 0.07}, "threshold_shift_V": -0.628, "largest_force_left_eV_per_angstrom": 0.068, "dopants": {"Sr": {"effective_coordination_number": 5.36, "oxygen_bond_angstrom": 2.541, "share_of_its_oxygens_on_Si": 0.64, "share_of_its_oxygens_on_Hf": 0.43}}, "Si_O_Si_bridges": 42, "oxygens_on_one_Si": 12, "O_O_bonds": 0}, "structure_from_the_learned_potentials": {"cell_angstrom": [10.5, 10.5, 30.0], "elements": "O O O O O O O O O O Si O O Si O Si O Si Si Si O O Si O Si Si O O O O O O O O O Si Si Si Si O O O O Si Si Si Si O O O O O O Si O Si Si Si O Si Si O O O Si O O O O O O O O O Hf O O Hf O O O O Hf Hf O Hf Hf O O O O O O O Hf Hf Hf O O O Hf O O O O Hf O O O O O Hf Hf O O O O Hf O O O Hf Hf O O Hf Hf O O O Hf O Hf O O Hf Hf O Hf O Hf O O O Sr O O O Sr O O Sr O Sr Sr Sr O Sr O Sr", "tags": "1111110101100110011011001100011111101000000011001010110101000101010000002122121222221111211211111221122111122212122222112121221122222111112122111111111111111111", "positions_angstrom": [[4.074, 4.144, 12.926], [1.753, 5.267, 12.45], [9.156, 10.182, 11.213], [1.2, 0.44, 10.543], [9.848, 5.133, 11.522], [10.297, 4.022, 13.86], [4.453, 9.65, 7.232], [10.407, 1.238, 14.215], [8.537, 1.467, 6.783], [8.266, 7.16, 10.878], [3.357, 5.647, 12.508], [7.376, 3.233, 5.47], [0.946, 4.693, 7.472], [3.39, 2.687, 13.258], [3.78, 10.239, 15.558], [6.876, 3.673, 9.394], [5.668, 2.308, 6.995], [7.629, 10.44, 11.982], [1.592, 2.03, 10.803], [7.638, 4.477, 6.511], [7.539, 4.644, 10.495], [6.946, 2.15, 9.913], [7.037, 1.801, 6.256], [3.736, 7.984, 9.291], [0.452, 2.545, 13.491], [10.274, 10.28, 10.024], [4.227, 7.091, 6.884], [0.634, 2.072, 7.064], [2.06, 8.692, 7.365], [10.07, 6.524, 16.932], [4.443, 2.042, 14.36], [3.924, 5.918, 10.962], [7.54, 8.934, 12.692], [0.464, 2.531, 11.86], [10.217, 6.654, 13.693], [10.15, 5.696, 7.496], [7.096, 7.475, 12.016], [1.544, 3.213, 7.801], [5.978, 0.838, 9.642], [6.539, 0.26, 5.878], [0.088, 8.867, 9.198], [5.784, 6.479, 8.861], [7.687, 3.846, 8.009], [4.573, 2.698, 8.121], [4.368, 1.162, 15.902], [4.784, 7.001, 10.09], [0.469, 8.68, 7.616], [9.09, 5.178, 6.371], [6.28, 0.044, 11.021], [5.279, 3.87, 9.036], [9.401, 8.952, 15.969], [10.352, 9.984, 6.84], [2.985, 2.078, 11.745], [0.064, 8.104, 16.714], [9.738, 0.863, 8.97], [0.184, 5.372, 12.9], [5.798, 6.813, 7.254], [8.83, 5.721, 10.444], [4.536, 1.378, 9.077], [9.944, 0.983, 7.37], [3.575, 8.362, 7.702], [5.741, 7.749, 11.149], [6.461, 5.6, 6.424], [3.687, 6.726, 13.585], [6.073, 9.755, 7.095], [1.992, 2.75, 14.087], [9.519, 5.755, 8.989], [6.605, 8.215, 6.943], [3.15, 3.108, 7.46], [6.627, 10.364, 8.511], [1.504, 2.949, 9.389], [10.481, 7.232, 7.099], [4.594, 1.389, 22.712], [4.433, 0.01, 18.822], [1.092, 8.11, 24.102], [1.09, 9.364, 22.519], [8.073, 7.848, 18.773], [6.341, 5.525, 23.002], [1.694, 3.093, 18.652], [1.094, 6.638, 22.714], [6.34, 4.15, 24.472], [8.088, 9.366, 22.519], [9.842, 5.527, 23.002], [4.594, 2.858, 24.104], [4.743, 5.243, 18.923], [1.178, 4.039, 20.355], [9.61, 1.367, 18.985], [9.837, 5.324, 20.865], [8.091, 6.641, 22.712], [8.132, 5.331, 18.872], [4.883, 2.526, 19.204], [1.095, 4.112, 22.522], [9.847, 8.05, 20.637], [6.308, 0.114, 20.735], [3.047, 6.424, 18.888], [0.985, 9.345, 20.268], [2.915, 1.524, 19.196], [2.844, 1.71, 24.529], [2.841, 4.151, 24.48], [1.101, 0.439, 18.887], [8.216, 4.052, 20.394], [9.837, 1.712, 24.529], [2.844, 6.962, 24.53], [6.374, 4.926, 20.889], [9.89, 1.944, 17.158], [6.371, 6.692, 18.78], [1.068, 5.633, 19.022], [6.341, 9.402, 24.477], [8.092, 1.394, 22.703], [4.592, 6.64, 22.71], [2.805, 0.047, 20.84], [9.839, 0.276, 23.003], [4.529, 4.007, 20.493], [6.34, 6.959, 24.529], [9.842, 6.962, 24.528], [4.598, 9.365, 22.517], [4.589, 4.113, 22.521], [2.841, 0.276, 23.002], [2.599, 8.075, 20.172], [9.977, 2.869, 20.291], [1.091, 1.388, 22.719], [4.459, 9.118, 20.294], [4.593, 8.11, 24.102], [8.044, 0.004, 18.726], [2.842, 9.403, 24.471], [8.092, 2.86, 24.098], [6.239, 1.032, 18.817], [7.649, 2.479, 19.259], [8.092, 4.118, 22.516], [6.346, 1.709, 24.526], [8.091, 8.11, 24.103], [9.84, 4.153, 24.473], [6.344, 0.273, 23.001], [2.931, 5.324, 20.794], [2.954, 5.876, 16.999], [9.752, 6.676, 19.13], [8.031, 9.166, 20.352], [9.761, 0.073, 20.797], [1.092, 2.861, 24.106], [6.254, 8.047, 20.513], [2.843, 5.523, 23.006], [9.837, 9.403, 24.474], [0.386, 8.394, 18.349], [1.39, 8.481, 15.859], [6.692, 3.783, 12.957], [4.562, 7.809, 18.64], [5.847, 1.309, 16.667], [3.308, 1.96, 16.884], [3.793, 7.824, 15.68], [6.196, 6.471, 16.863], [7.675, 1.142, 13.008], [1.038, 4.433, 16.742], [7.138, 3.894, 15.198], [10.189, 9.03, 13.725], [8.114, 1.68, 15.458], [8.072, 6.189, 15.353], [2.85, 2.76, 20.81], [5.151, 4.226, 16.629], [7.035, 6.298, 13.077], [1.304, 0.491, 16.252]]}, "structure_after_r2SCAN": {"cell_angstrom": [10.5, 10.5, 30.0], "elements": "O O O O O O O O O O Si O O Si O Si O Si Si Si O O Si O Si Si O O O O O O O O O Si Si Si Si O O O O Si Si Si Si O O O O O O Si O Si Si Si O Si Si O O O Si O O O O O O O O O Hf O O Hf O O O O Hf Hf O Hf Hf O O O O O O O Hf Hf Hf O O O Hf O O O O Hf O O O O O Hf Hf O O O O Hf O O O Hf Hf O O Hf Hf O O O Hf O Hf O O Hf Hf O Hf O Hf O O O Sr O O O Sr O O Sr O Sr Sr Sr O Sr O Sr", "tags": "1111110101100110011011001100011111101000000011001010110101000101010000002122121222221111211211111221122111122212122222112121221122222111112122111111111111111111", "positions_angstrom": [[4.041, 4.184, 12.777], [1.749, 5.354, 12.341], [9.104, 10.143, 11.164], [1.155, 0.428, 10.572], [9.832, 5.148, 11.466], [10.361, 4.118, 13.791], [4.453, 9.65, 7.232], [10.386, 1.3, 13.991], [8.537, 1.467, 6.783], [8.229, 7.192, 10.801], [3.359, 5.674, 12.364], [7.376, 3.233, 5.47], [0.946, 4.693, 7.472], [3.39, 2.722, 13.084], [3.747, 10.379, 15.248], [6.876, 3.673, 9.394], [5.668, 2.308, 6.995], [7.582, 10.401, 11.945], [1.567, 2.024, 10.756], [7.638, 4.477, 6.511], [7.523, 4.658, 10.476], [6.948, 2.148, 9.913], [7.037, 1.801, 6.256], [3.736, 7.984, 9.291], [0.454, 2.632, 13.373], [10.247, 10.269, 10.014], [4.227, 7.091, 6.884], [0.634, 2.072, 7.064], [2.06, 8.692, 7.365], [10.027, 6.864, 16.53], [4.524, 2.097, 14.074], [3.895, 5.867, 10.812], [7.489, 8.909, 12.656], [0.455, 2.635, 11.75], [10.204, 6.749, 13.549], [10.15, 5.696, 7.496], [7.067, 7.458, 11.962], [1.544, 3.213, 7.801], [5.978, 0.838, 9.642], [6.539, 0.26, 5.878], [0.088, 8.867, 9.198], [5.784, 6.479, 8.861], [7.687, 3.846, 8.009], [4.573, 2.698, 8.121], [4.401, 1.264, 15.603], [4.775, 6.995, 10.061], [0.469, 8.68, 7.616], [9.09, 5.178, 6.371], [6.227, 0.019, 11.002], [5.279, 3.87, 9.036], [9.533, 9.425, 15.675], [10.352, 9.984, 6.84], [2.984, 2.066, 11.616], [0.112, 8.399, 16.321], [9.738, 0.863, 8.97], [0.192, 5.456, 12.802], [5.798, 6.813, 7.254], [8.795, 5.741, 10.423], [4.536, 1.378, 9.077], [9.944, 0.983, 7.37], [3.575, 8.362, 7.702], [5.697, 7.752, 11.13], [6.461, 5.6, 6.424], [3.776, 6.784, 13.364], [6.073, 9.755, 7.095], [2.011, 2.771, 13.943], [9.519, 5.755, 8.989], [6.605, 8.215, 6.943], [3.15, 3.108, 7.46], [6.627, 10.364, 8.511], [1.504, 2.949, 9.389], [10.481, 7.232, 7.099], [4.572, 1.741, 22.224], [4.433, 0.312, 18.414], [1.07, 8.462, 23.614], [1.067, 9.716, 22.03], [8.038, 8.152, 18.321], [6.319, 5.878, 22.513], [1.74, 3.423, 18.2], [1.072, 6.99, 22.226], [6.318, 4.503, 23.984], [8.066, 9.718, 22.031], [9.819, 5.879, 22.514], [4.572, 3.21, 23.615], [4.684, 5.548, 18.455], [1.174, 4.36, 19.888], [9.613, 1.707, 18.57], [9.79, 5.677, 20.386], [8.069, 6.993, 22.223], [8.132, 5.624, 18.344], [4.904, 2.849, 18.754], [1.073, 4.465, 22.034], [9.823, 8.397, 20.168], [6.335, 0.44, 20.291], [2.991, 6.73, 18.422], [0.982, 9.668, 19.821], [2.925, 1.835, 18.761], [2.821, 2.063, 24.041], [2.819, 4.504, 23.992], [1.105, 0.759, 18.458], [8.195, 4.395, 19.908], [9.815, 2.064, 24.041], [2.822, 7.314, 24.041], [6.358, 5.324, 20.364], [9.971, 2.302, 16.769], [6.329, 6.977, 18.352], [1.026, 5.934, 18.56], [6.319, 9.754, 23.989], [8.07, 1.746, 22.215], [4.57, 6.993, 22.222], [2.792, 0.369, 20.38], [9.817, 0.628, 22.514], [4.503, 4.334, 20.024], [6.318, 7.312, 24.04], [9.82, 7.314, 24.04], [4.576, 9.717, 22.029], [4.567, 4.466, 22.032], [2.819, 0.628, 22.514], [2.583, 8.386, 19.744], [9.972, 3.229, 19.833], [1.069, 1.741, 22.23], [4.416, 9.409, 19.839], [4.571, 8.462, 23.613], [8.06, 0.331, 18.23], [2.82, 9.755, 23.982], [8.07, 3.212, 23.61], [6.245, 1.336, 18.421], [7.657, 2.786, 18.834], [8.07, 4.47, 22.028], [6.324, 2.061, 24.038], [8.069, 8.463, 23.615], [9.818, 4.506, 23.985], [6.322, 0.626, 22.513], [2.907, 5.657, 20.318], [2.914, 6.101, 16.565], [9.727, 6.998, 18.684], [8.018, 9.492, 19.874], [9.745, 0.413, 20.326], [1.07, 3.214, 23.618], [6.22, 8.378, 20.028], [2.82, 5.876, 22.518], [9.815, 9.755, 23.986], [0.483, 8.679, 17.93], [1.418, 8.644, 15.398], [6.666, 3.649, 12.857], [4.516, 8.104, 18.162], [5.875, 1.368, 16.323], [3.367, 2.136, 16.538], [3.939, 8.001, 15.357], [6.134, 6.705, 16.437], [7.651, 1.135, 12.917], [0.964, 4.695, 16.314], [7.122, 3.871, 15.04], [10.31, 9.14, 13.439], [8.181, 1.523, 15.315], [8.066, 6.102, 15.161], [2.846, 3.09, 20.366], [5.041, 4.411, 16.269], [7.021, 6.23, 12.952], [1.338, 0.655, 15.928]]}, "run_times": ["melt and quench of 2 cells with the learned potential PET-MAD, 64 runs (160 atoms): 2,060 to 5,392 s each on 4 vCPUs (AMD EPYC, Intel Xeon).", "r²SCAN relaxation, 127 runs (160 atoms): 83 to 706 s each on 16 vCPUs (AMD EPYC, Intel Xeon).", "HSE06 single point, 4 runs (160 atoms): 406 to 810 s each on 16 vCPUs (AMD EPYC, Intel Xeon)."]}